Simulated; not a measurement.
{"formula": "IrSe2", "space_group": "Pnma", "property": "relaxed structure and ground state", "method": {"name": "vdW-DF-cx", "program": "VASP 6.6.1", "in_general": "The crystal is relaxed with density functional theory in VASP, a plane-wave PAW code, using vdW-DF-cx, a nonlocal van der Waals functional, with spin. DFT starts from a learned potential's guess (PET-MAD or PET-OMat) where that lies near the starting structure, and from the starting structure too where the guess goes far. A few collinear magnetic orders are tried wherever a moment survives, and the relaxation keeps the starting symmetry unless such an order lowers it. All this is at 0 K, for perfectly ordered crystals, without zero-point energy, spin–orbit coupling or a Hubbard U. VASP gives the energies, forces and stresses, and our own optimiser moves the atoms and the cell, with the stress corrected for the finite cutoff."}, "values": {"volume_Å3_per_atom": 19.62, "density_g_per_cm3": 9.88, "formation_energy_eV_per_atom": -0.321, "band_gap_eV": 0.06, "least_direct_gap_eV": 0.48, "magnetic_order": "none"}, "structure": {"cell": {"a": 21.004, "b": 3.765, "c": 5.954}, "sites": [["Ir", "4c", 0.0764, 0.25, 0.0709], ["Ir", "4c", 0.3053, 0.25, 0.061], ["Se", "4c", 0.1211, 0.25, 0.4547], ["Se", "4c", 0.2614, 0.25, 0.6849], ["Se", "4c", 0.3617, 0.25, 0.4286], ["Se", "4c", 0.4914, 0.25, 0.7278]], "relaxed_in": "vdW-DF-cx", "starting_structure": "a measured one from the Crystallography Open Database", "before_relaxation": {"space_group": "Pnma", "cell": {"a": 20.94, "b": 3.74, "c": 5.93}, "sites": [["Ir", "4c", 0.076, 0.25, 0.073], ["Ir", "4c", 0.304, 0.25, 0.058], ["Se", "4c", 0.121, 0.25, 0.455], ["Se", "4c", 0.263, 0.25, 0.676], ["Se", "4c", 0.363, 0.25, 0.426], ["Se", "4c", 0.493, 0.25, 0.73]]}}, "measured": ["Measured at an unlisted temperature: a = 20.940 Å, b = 3.740 Å and c = 5.930 Å (Wyckoff, Crystal Structures, volume 1, 1963; COD 9009096). The relaxed volume is 1.4% larger. In the measured cell, the relaxed fractional coordinates put every atom within 0.07 Å of its measured place."], "notes_on_the_results": {"notes": ["Relaxed IrSe₂: space group Pnma, 24 atoms in the primitive cell, 19.62 Å³ per atom, 9.88 g/cm³", "Neighbours: Ir1 has 6 Se at 2.44 to 2.54 Å [IrSe₆ octahedron, angles 82 to 101°]. Ir2 has 6 Se at 2.42 to 2.52 Å [IrSe₆ octahedron, angles 82 to 100°]. Se1 has 3 Ir (1 at 2.47 and 2 at 2.52 Å). Se2 has 3 Ir (1 at 2.42 and 2 at 2.46 Å) and 1 Se at 2.60 Å. Se3 has 3 Ir (2 at 2.44 and 1 at 2.49 Å) and 1 Se at 2.60 Å. Se4 has 3 Ir (1 at 2.52 and 2 at 2.54 Å). The shortest Ir–Ir distance is 3.77 Å.", "Formation energy: −0.321 eV per atom, from fcc Ir (space group Fm-3m) and trigonal Se (space group P3_121).", "Magnetism: no moments. No lower state came from starting with parallel spins.", "Band gap (vdW-DF-cx): 0.06 eV, indirect, from a point near k = (0.08, 0.15, 0.02) to the zone-boundary point k = (0, 0.5, 0.5). The least direct gap is 0.48 eV, at a point near k = (0.32, 0.19, 0.01). Here k is in the reciprocal axes of the conventional cell."]}, "run_times": {"this_calculation": ["VASP, vdW-DF-cx single point, 5 runs (24 atoms): from 93 s (48 k-points, light settings) to 4.8 min (96 k-points) on 32 vCPUs, summing to 16 min.", "The learned potential PET-OMat, finite-difference Hessian to precondition DFT's relaxation (24 atoms): 10 s on 4 vCPUs (Intel Xeon).", "VASP, vdW-DF-cx relaxation (24 atoms, 20 k-points, 4 steps): 5.4 min on 32 vCPUs (Intel Xeon).", "VASP, vdW-DF-cx single point with band energies (24 atoms, 96 k-points, bands at 126 k-points): 12 min on 32 vCPUs (AMD EPYC).", "Together these used 18 vCPU-hours."]}}